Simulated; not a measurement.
{"material": "amorphous La₁O₁.₂₉N₀.₁₄ on AlGaAs₂", "family": "amorphous insulators on silicon, germanium and other cubic channels", "design": {"channel": "AlGaAs2", "host": "La", "guest": null, "share": 0.4, "nitrogen": 0.1}, "what": "band alignment of amorphous La₁O₁.₂₉N₀.₁₄ and AlGaAs₂(001), as the mean of 10 stacks", "method": "A stack is periodic, with two abrupt interfaces on AlGaAs₂(001), and has no native oxide, interlayer, hydrogen or fixed charge. Both of the channel's faces end in Al and Ga. The insulator has just enough extra anions to take the electrons of the faces' cut bonds. The channel is an unstrained, ordered cell of eight atoms, and not a random alloy. The insulator was melted and quenched between the faces by the learned potential PET-MAD, with every mass set to 25 u, under restraints that keep the channel whole, its back bonds free of anions, the anions apart and the film unpolarised. Then r²SCAN relaxed it for up to about eight steps at one k-point, with the channel's inner planes held, and lined up the two sides by the potentials at their atoms. The insulator's edges are medians over 6 cells of the glass alone, which PET-MAD quenched and r²SCAN relaxed. They are from PBE0 with 1/ε∞ of exact exchange, in one snapshot of PET-MAD's zero-point and 300 K vibrations. The channel's edges are HSE06's at r²SCAN's lattice, with the valence edge raised as spin–orbit coupling raises r²SCAN's. The code is our DFT code, but for the channel's lattice and spin–orbit shift and the glass's ε∞, which are VASP's. The optical permittivity is from r²SCAN in VASP.", "check_against_measurements": {"summary": "This method failed its check, against internal photoemission from one group on 12 channels and photoemission from seven groups on silicon. Between channels, a change in the insulator's conduction edge over the channel's valence edge was 0.68 eV off (root mean square), where 0.5 was allowed and predicting no change gives 0.70. A change of insulator was 0.69 eV off for electrons, against 0.64, and 0.87 for holes, against 0.92. Without silica, both were about twice as far off as predicting no change. Against internal photoemission, the conduction edges of insulators other than silica lay 0.5 eV too low on silicon, on average, and 0.5 eV too high on germanium. Barriers for holes were 0.7 eV too high on average, and Al₂O₃'s and HfO₂'s on silicon 0.9 to 2.3 eV too high. Nine of the alloy channels weren't compared, SiGe among them. The channel's gap, which the barrier for electrons subtracts, is unchecked, as are the density, the permittivity and the bonds.", "properties": {}}, "caveats": ["The potential feels no long-range field, and it sets where the ions near the interface end up, and so the interface's dipole. Melting eight pairs again in r²SCAN moved their mean barriers by up to 0.7 eV, and the standard errors leave that out.", "A stack has a gap if r²SCAN gives it over 0.3 eV at its one k-point. The others are averaged in, and the mean is unsound if they are the majority.", "By our own rule, a cell is partly crystallised if its cations' strongest Bragg peak is over half a perfect crystal's. Glassy ones have 0.15 to 0.4 of it, and some lie between.", "The hybrid's gaps of these glasses can miss those of real films by about 2 eV either way. Silica's is 9.9 eV against a measured 8.9 (Afanas'ev and Stesmans, 2000)."], "percent_of_stacks_with_a_gap": 100.0, "channel_gap_ev": 1.736, "values": {"electron_barrier_ev": 1.019, "hole_barrier_ev": 1.164, "insulator_gap_ev": 3.918, "density_g_cm3": 6.147, "optical_permittivity": 4.568}, "standard_errors_of_sampling": {"electron_barrier_ev": 0.161, "hole_barrier_ev": 0.101, "insulator_gap_ev": 0.119, "density_g_cm3": 0.125, "optical_permittivity": 0.082}, "standard_deviation_between_stacks_ev": 0.276, "with_the_glass_edges_from": {"r2scan": {"electron_barrier_ev": 0.568, "hole_barrier_ev": 0.416}, "hse06": {"electron_barrier_ev": 0.857, "hole_barrier_ev": 0.931}, "dielectric_dependent_pbe0_at_rest": {"electron_barrier_ev": 1.104, "hole_barrier_ev": 1.154}}, "partly_crystallised_but_counted_with_the_rest": {"stacks": "1 of 10", "cells_of_the_glass": "3 of 6"}, "definitions": "The barrier for holes is the channel's valence edge less the insulator's, and that for electrons is the insulator's conduction edge less the channel's. By our own rule, the glass's valence edge passes over one filled level for every 20 anions, which in oxides usually puts it 0.2 to 0.7 eV under the highest, and with nitrogen can put it further. Its conduction edge passes over up to as many empty levels that are spread over fewer than ten atoms.", "run_times": ["r²SCAN and HSE06 on the channel's crystal in our DFT code (8 atoms): 41 s on 16 vCPUs (AMD EPYC).", "melt, quench and vibrations of the glass with PET-MAD, 6 runs (90 atoms): 1,530 to 3,086 s each on 4 vCPUs (AMD EPYC).", "r²SCAN relaxation of the glass in our DFT code, 6 runs (90 atoms): 169 to 448 s each on 16 vCPUs (AMD EPYC, Intel Xeon).", "levels of the glass in our DFT code, once with HSE06 and twice with dielectric-dependent PBE0, 6 runs (90 atoms): 265 to 980 s each on 16 vCPUs (AMD EPYC, Intel Xeon).", "melt and quench of the insulator on the channel with PET-MAD, 10 runs (216 atoms): 424 to 1,223 s each on 16 vCPUs (AMD EPYC, Intel Xeon).", "r²SCAN relaxation of the stack in our DFT code, 10 runs (216 atoms): 259 to 570 s each on 16 vCPUs (AMD EPYC, Intel Xeon)."]}